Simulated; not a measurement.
{"formula": "Cs2U2O7", "space_group": "C2/m", "property": "refractive index and optical absorption", "method": {"name": "r²SCAN by independent particles, moved to HSE06's gap, without excitons, local fields, phonons or spin–orbit coupling", "program": "dft", "known_error": "In our tests on 54 crystals with direct gaps over 1.2 eV, it missed the refractive index measured below the gap by 3% on average, while Abbe numbers were about a quarter too high, and absorption near the edge was often only half the measured."}, "notes": ["The onsets share the error of HSE06's gap.", "The remaining notes are on the crystal's structure and ground state.", "Where empty 5f levels set the gap, that in r²SCAN can be far narrower than a hybrid functional's, and we haven't tested it against measurement.", "With spin–orbit coupling a gap in r²SCAN is usually too narrow, so it needn't be nearer the real one than the gap without."], "caution": "Some of these results are doubtful; see the notes after them.", "values": {"refractive_index_at_long_wavelengths": 1.88, "electronic_permittivity": 3.55, "refractive_index_at_589_nm": 1.93, "refractive_index_at_589_nm_by_polarisation": {"along b": 1.87, "perpendicular to the ab plane": 1.95, "along a": 1.97}, "birefringence_at_long_wavelengths": 0.103, "birefringence_at_589_nm": 0.1, "abbe_number": 23, "onset_of_direct_absorption_at_1_per_μm_eV": 3.83, "onset_above_band_gap_eV": 0.31, "onset_of_direct_absorption_at_10_per_μm_eV": 4.0, "direct_absorption_at_589_nm_per_μm": 0, "efficiency_of_an_ideal_solar_cell_0.5_μm_thick_by_direct_absorption_percent": 0.3}, "structure": {"cell": {"a": 14.574, "b": 4.338, "c": 7.552, "beta": 113.6}, "sites": [["Cs", "4i", 0.3977, 0, 0.5846], ["U", "4i", 0.1473, 0, 0.9917], ["O", "2a", 0, 0, 0], ["O", "4i", 0.089, 0, 0.7241], ["O", "4i", 0.1997, 0, 0.2591], ["O", "4i", 0.3094, 0, 0.0044]], "relaxed_in": "r²SCAN", "starting_structure": "a calculated one from the Materials Project"}, "ground_state": {"method": "r²SCAN", "program": "dft", "energy_above_hull_meV_per_atom": 7, "magnetic_order": "none"}, "notes_on_the_results": {"notes": ["Every transition is moved up by 1.59 eV, which makes the least direct gap 3.52 eV, as in HSE06. That is also its band gap.", "The transition across r²SCAN's least direct gap, at Γ, is forbidden or nearly so: its Kane energy 2|p|²/m is under 0.01 eV. No transition at that point up to 3.0 eV higher has a mean Kane energy of 1 eV.", "Direct absorption that is under 1 per μm, but can still matter in a thick piece, begins at the least direct gap of 3.52 eV.", "Some polarisation reaches 1 per μm at 3.79 eV, and at 4.72 eV all of them do, a spread of 0.93 eV. The first polarisation lies along b and the last perpendicular to the ab plane, 90° apart.", "Up to 11 eV, the mean ε₂, smoothed, has 5 peaks, of which the lowest in energy and the most prominent are 2.0 at 4.3 eV, 2.4 at 5.9 eV, 3.1 at 8.7 eV and 4.0 at 10.7 eV.", "With an empty 5f shell, the real absorption can begin far under HSE06's gap. UO₃'s begins about 1 eV under it (Wei et al., Chem. Sci. 16, 6744, 2025), and uranyl salts absorb from 2.5 eV (Skrodzki et al., Sci. Rep. 8, 11629, 2018), though our HSE06 gives UO₂F₂ a gap of 5.0 eV. If p, d or f levels of uranium form a band edge, spin–orbit coupling mixes them, which can brighten a weak or forbidden transition, though not one that parity forbids, and can shrink the spread between polarisations. r²SCAN misplaces the f levels of uranium, so the transitions from or to them are unreliable.", "Spin–orbit coupling, which is left out, narrows the least direct gap by 0.56 eV, and may move the onsets by as much. A solar cell's efficiency could be far from this one.", "A uranyl group also absorbs light from about 2.5 eV (Skrodzki et al., 2018, Sci. Rep. 8, 11629), by an excitation within the group, which a band gap leaves out.", "The remaining notes are on the crystal's structure and ground state.", "The crystal lies 7 meV per atom above another structure of this formula, one built by analogy with a form of Ba₂U₂O₇, in space group Imma."]}, "run_times": {"this_property": ["HSE06 single point with band energies (11 atoms, 48 k-points, bands at 4 k-points): 63 s on 16 vCPUs (AMD EPYC).", "r²SCAN single point with independent-particle optics, 2 runs (11 atoms, 80 k-points): 23 s (1 k-point for the optics, 43 empty bands) and 5.9 min (67 empty bands) on 4 vCPUs (AMD EPYC).", "Together these used 42 vCPU-minutes."]}}